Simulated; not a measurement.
{"formula": "CuRuTaO6", "space_group": "Pc", "property": "electric field gradients and quadrupole couplings", "method": {"name": "r²SCAN+U (U = 3 eV on Cu)", "program": "dft", "known_error": "In our tests on 74 crystals, none a known magnet or with a U, 83 quadrupole couplings lay typically 10% from the measured ones, but small ones can be far off, and in four salts with nearly degenerate d orbitals Fe's Mössbauer splittings were mostly 1.6 to 3 times too large."}, "notes": ["The gradients are for atoms at rest. Vzz is the tensor's principal value of largest size. A coupling is the size of eQVzz/h, for the isotope's tabulated quadrupole moment Q (Stone, IAEA, INDC(NDS)-0833, 2021). A site's number counts its element's sites in the structure's order.", "Spin–orbit coupling is left out, which can move the gradients at and beside Ta. In our tests it moved some heavy elements' by next to nothing, and Bi's in Bi₂Se₃ by over half.", "The gradients are those of the magnetic state, whose order, uneven filling of the orbitals or slight distortion can give a site a gradient or an asymmetry that the structure's symmetry forbids. Where it makes a site's atoms differ, the largest is given. An NQR line leaves out the hyperfine field of that order, which would split it.", "The remaining notes are on the crystal's structure and ground state.", "The magnetic orders were compared without spin–orbit coupling, which is strong on Ru, and can change which is lowest.", "r²SCAN+U can choose the wrong magnetic order, or give one to a crystal that really has none.", "Where Cu is beyond divalent, the gap and the moments can be false: r²SCAN with a U gave both to LaCuO₃, whose films are paramagnetic metals (Wang et al., arXiv:2504.07369, 2025).", "With a U, an order of the d orbitals can distort a crystal far more than it really does."], "caution": "Some of these results are doubtful; see the notes after them.", "structure": {"cell": {"a": 4.686, "b": 4.687, "c": 10.085, "beta": 116.38}, "sites": [["Cu", "2a", 0, 0.2461, 0], ["Ru", "2a", 0.3272, 0.2331, 0.3325], ["Ta", "2a", 0.6671, 0.269, 0.6688], ["O", "2a", 0.0248, 0.0608, 0.8297], ["O", "2a", 0.3039, 0.4381, 0.4962], ["O", "2a", 0.3757, 0.0289, 0.1807], ["O", "2a", 0.6049, 0.4785, 0.818], ["O", "2a", 0.6789, 0.0586, 0.4977], ["O", "2a", 0.9696, 0.4315, 0.1681]], "relaxed_in": "r²SCAN+U (U = 3 eV on Cu)", "starting_structure": "a calculated one from the Alexandria database"}, "values": {"sites": {"Cu": {"Vzz_1e21_V_per_m2": 23.4, "asymmetry": 0.02, "Vzz_axis": "towards a neighbouring O", "isotope": "63Cu", "quadrupole_coupling_size_MHz": 125, "highest_NQR_line_MHz": 62.3}, "Ru": {"Vzz_1e21_V_per_m2": -3.12, "asymmetry": 0.26, "isotope": "101Ru", "quadrupole_coupling_size_MHz": 34.7, "highest_NQR_line_MHz": 10.3}, "Ta": {"Vzz_1e21_V_per_m2": -7.66, "asymmetry": 0.53, "isotope": "181Ta", "quadrupole_coupling_size_MHz": 587, "highest_NQR_line_MHz": 122}, "O1": {"Vzz_1e21_V_per_m2": 7.01, "asymmetry": 0.99, "isotope": "17O", "quadrupole_coupling_size_MHz": 4.34, "highest_NQR_line_MHz": 1.15}, "O2": {"Vzz_1e21_V_per_m2": 6.0, "asymmetry": 0.52, "isotope": "17O", "quadrupole_coupling_size_MHz": 3.71, "highest_NQR_line_MHz": 1.06}, "O3": {"Vzz_1e21_V_per_m2": -5.87, "asymmetry": 0.65, "isotope": "17O", "quadrupole_coupling_size_MHz": 3.63, "highest_NQR_line_MHz": 1.02}, "O4": {"Vzz_1e21_V_per_m2": 6.96, "asymmetry": 0.56, "isotope": "17O", "quadrupole_coupling_size_MHz": 4.31, "highest_NQR_line_MHz": 1.23}, "O5": {"Vzz_1e21_V_per_m2": 6.73, "asymmetry": 0.46, "isotope": "17O", "quadrupole_coupling_size_MHz": 4.17, "highest_NQR_line_MHz": 1.2}, "O6": {"Vzz_1e21_V_per_m2": -6.58, "asymmetry": 0.42, "isotope": "17O", "quadrupole_coupling_size_MHz": 4.07, "highest_NQR_line_MHz": 1.18}}}, "ground_state": {"method": "r²SCAN+U", "program": "dft", "energy_above_hull_meV_per_atom": 33, "magnetic_order": "antiferromagnetic"}, "notes_on_the_results": {"notes": ["Among the atoms of Cu, Vzz lies along 2 different directions.", "By Löwdin's projections, Cu's d orbitals hold 9.22 electrons, and dxy + dx²−y² − (dxz + dyz)/2 − dz² is +0.65, with z along the axis of Vzz. These counts move charge from anions to cations, so they compare only between sites with like neighbours, and to about 0.03 electron. A positive imbalance makes Vzz more positive, but uneven p orbitals, which aren't counted, often outweigh it.", "Where the asymmetry is near 1, Vzz's sign and axis say little.", "The remaining notes are on the crystal's structure and ground state.", "The crystal's relaxation began in space group P4_2nm with 18 atoms in the primitive cell, and didn't keep that symmetry.", "The electrons with a U may settle in several states, and this is the lowest that a search found in this cell.", "The crystal has moments on Ru, which has no U, and in our tests on such compounds the gap in r²SCAN+U was typically a third of HSE06's."]}, "run_times": {"this_property": ["r²SCAN+U single point with electric field gradients (36 atoms, 96 k-points, spin-polarised): 62 s on 16 vCPUs (AMD EPYC).", "r²SCAN+U single point (36 atoms, 96 k-points, spin-polarised): 83 s on 16 vCPUs (AMD EPYC).", "Together these used 39 vCPU-minutes."]}}